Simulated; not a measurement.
{"formula": "Rb5ClF4", "space_group": "C2/m", "property": "band gap", "method": {"name": "HSE06, without phonons or spin–orbit coupling, but for the values that name the coupling", "program": "dft"}, "structure": {"cell": {"a": 13.457, "b": 4.077, "c": 10.074, "beta": 119.17}, "sites": [["Rb", "2a", 0, 0, 0], ["Rb", "4i", 0.2076, 0, 0.8233], ["Rb", "4i", 0.3836, 0, 0.6198], ["Cl", "2c", 0, 0, 0.5], ["F", "4i", 0.2033, 0, 0.2848], ["F", "4i", 0.4073, 0, 0.1004]], "relaxed_in": "r²SCAN+rVV10", "starting_structure": "a calculated one from the Alexandria database"}, "values": {"band_gap_eV": 6.54, "gap_type": "direct", "valence_top_at": "Γ", "conduction_bottom_at": "Γ", "least_direct_gap_eV": 6.54, "band_gap_with_spin_orbit_eV": 6.54}, "ground_state": {"method": "r²SCAN+rVV10", "program": "dft", "energy_above_hull_meV_per_atom": 33, "band_gap_eV": 5.62, "magnetic_order": "none"}, "notes_on_the_results": {"notes": ["Spin–orbit coupling doesn't change the gap in r²SCAN on this structure, and so is taken not to change HSE06's."], "on_the_method": {"known_error": "In our tests on 19 halides to which it gave over 6 eV, HSE06 was 2 eV narrower than the measured gap on average."}}, "run_times": {"this_property": ["HSE06 single point with band energies (10 atoms, 24 k-points, bands at 2 k-points): 12 s on 16 vCPUs (Intel Xeon).", "r²SCAN single point, 2 runs (10 atoms): 12 s (48 k-points) and 23 s (144 k-points) on 4 vCPUs (Intel Xeon).", "r²SCAN single point with band energies (10 atoms, 48 k-points, bands at 83 k-points): 15 s on 16 vCPUs (Intel Xeon).", "r²SCAN single point with band energies (10 atoms, 48 k-points, bands at 10 k-points): 7 s on 4 vCPUs (Intel Xeon).", "r²SCAN+SOC single point with band energies (10 atoms, 48 k-points, with a search for the band edges over many further k-points): 11 s on 16 vCPUs (AMD EPYC).", "Together these used 13 vCPU-minutes.", "Of these, the runs added for a study of the band edges with spin–orbit coupling (methods run: r²SCAN, r²SCAN+SOC) used 9.7 vCPU-minutes.", "A calculation may also rest on runs that weren't added for it."]}}